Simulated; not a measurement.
{"material": "amorphous AlPO₄ on SiGe₃", "family": "amorphous insulators on silicon, germanium and other cubic channels", "design": {"channel": "SiGe3", "host": "Al", "guest": "P", "share": 0.5, "nitrogen": 0}, "what": "one periodic stack of amorphous AlPO₄ and SiGe₃(001), with two interfaces", "formula": "Al23Ge64O108P23Si24", "method": "A stack is periodic, with two abrupt interfaces on SiGe₃(001), and has no native oxide, interlayer, hydrogen or fixed charge. The insulator has just enough extra anions to take the electrons of the faces' cut bonds. The channel is an unstrained, ordered cell of eight atoms, and not a random alloy. The insulator was melted and quenched between the faces by the learned potential PET-MAD, with every mass set to 25 u, under restraints that keep the channel whole, its back bonds free of anions, the anions apart and the film unpolarised. Then r²SCAN relaxed it for up to about eight steps at one k-point, with the channel's inner planes held, and lined up the two sides by the potentials at their atoms. The insulator's edges are medians over 6 cells of the glass alone, which PET-MAD quenched and r²SCAN relaxed. They are from PBE0 with 1/ε∞ of exact exchange, in one snapshot of PET-MAD's zero-point and 300 K vibrations. The channel's edges are HSE06's at r²SCAN's lattice, with the valence edge raised as spin–orbit coupling raises r²SCAN's. The code is our DFT code, but for the channel's lattice and spin–orbit shift and the glass's ε∞, which are VASP's.", "check_against_measurements": {"summary": "This method failed its check, against internal photoemission from one group on 12 channels and photoemission from seven groups on silicon. Between channels, a change in the insulator's conduction edge over the channel's valence edge was 0.68 eV off (root mean square), where 0.5 was allowed and predicting no change gives 0.70. A change of insulator was 0.69 eV off for electrons, against 0.64, and 0.87 for holes, against 0.92. Without silica, both were about twice as far off as predicting no change. Against internal photoemission, the conduction edges of insulators other than silica lay 0.5 eV too low on silicon, on average, and 0.5 eV too high on germanium. Barriers for holes were 0.7 eV too high on average, and Al₂O₃'s and HfO₂'s on silicon 0.9 to 2.3 eV too high. Nine of the alloy channels weren't compared, SiGe among them. The channel's gap, which the barrier for electrons subtracts, is unchecked, as are the density, the permittivity and the bonds.", "properties": {}}, "caveats": ["The potential feels no long-range field, and it sets where the ions near the interface end up, and so the interface's dipole. Melting eight pairs again in r²SCAN moved their mean barriers by up to 0.7 eV, and the standard errors leave that out.", "A stack has a gap if r²SCAN gives it over 0.3 eV at its one k-point. The others are averaged in, and the mean is unsound if they are the majority.", "By our own rule, a cell is partly crystallised if its cations' strongest Bragg peak is over half a perfect crystal's. Glassy ones have 0.15 to 0.4 of it, and some lie between.", "The hybrid's gaps of these glasses can miss those of real films by about 2 eV either way. Silica's is 9.9 eV against a measured 8.9 (Afanas'ev and Stesmans, 2000)."], "this_stack": {"electron_barrier_ev": 2.93, "hole_barrier_ev": 5.32, "r2scan_gap_at_one_k_point_ev": 0.158}, "mean_of_all_stacks": {"electron_barrier_ev": 3.928, "hole_barrier_ev": 4.32, "percent_with_a_gap": 50.0}, "partly_crystallised": false, "strongest_bragg_peak_of_the_cations": 0.212, "mean_atom_of_the_channel_faces": {"bonds_to_insulator_anions": 2.125, "bonds_to_insulator_cations": 0.062, "bonds_along_the_face": 0.0, "share_with_under_four_bonds": 0.062}, "largest_force_left_ev_angstrom": 0.058, "quench_ps": 14.4, "structure_from_learned_potential": {"lattice_angstrom": [[11.229, 0.0, 0.0], [0.0, 11.229, 0.0], [0.0, 0.0, 32.321]], "sites_fractional": [["Ge", 0.0149, 0.0191, 0.4272], ["Ge", 0.2392, 0.2019, 0.4476], ["Ge", 0.9864, 0.4863, 0.4273], ["Ge", 0.2646, 0.7763, 0.4434], ["Ge", 0.4941, 0.9903, 0.4336], ["Ge", 0.7728, 0.2838, 0.4268], ["Ge", 0.5077, 0.5242, 0.4293], ["Ge", 0.724, 0.7179, 0.4497], ["Ge", 0.3707, 0.1262, 0.3912], ["Ge", 0.3638, 0.6398, 0.3899], ["Ge", 0.8724, 0.1286, 0.3864], ["Ge", 0.8661, 0.6318, 0.3888], ["Si", 0.135, 0.3715, 0.3902], ["Si", 0.1364, 0.8784, 0.3895], ["Si", 0.6197, 0.3836, 0.3876], ["Si", 0.6397, 0.8701, 0.3956], ["Si", 0.2517, 0.001, 0.347], ["Si", 0.2494, 0.5011, 0.3483], ["Si", 0.7477, 0.9963, 0.3487], ["Si", 0.7492, 0.5013, 0.3463], ["Ge", 0.0056, 0.2554, 0.3466], ["Ge", 0.0042, 0.7537, 0.3488], ["Ge", 0.4994, 0.2513, 0.3482], ["Ge", 0.5062, 0.7553, 0.3493], ["Ge", 0.1264, 0.1236, 0.304], ["Ge", 0.3736, 0.3764, 0.304], ["Ge", 0.1264, 0.6236, 0.304], ["Ge", 0.3736, 0.8764, 0.304], ["Ge", 0.6264, 0.1236, 0.304], ["Ge", 0.8736, 0.3764, 0.304], ["Ge", 0.6264, 0.6236, 0.304], ["Ge", 0.8736, 0.8764, 0.304], ["Ge", 0.0014, 0.9986, 0.2596], ["Ge", 0.2486, 0.2514, 0.2596], ["Ge", 0.0014, 0.4986, 0.2596], ["Ge", 0.2486, 0.7514, 0.2596], ["Ge", 0.5014, 0.9986, 0.2596], ["Ge", 0.7486, 0.2514, 0.2596], ["Ge", 0.5014, 0.4986, 0.2596], ["Ge", 0.7486, 0.7514, 0.2596], ["Ge", 0.3736, 0.1236, 0.2162], ["Ge", 0.3736, 0.6236, 0.2162], ["Ge", 0.8736, 0.1236, 0.2162], ["Ge", 0.8736, 0.6236, 0.2162], ["Si", 0.1264, 0.3764, 0.2162], ["Si", 0.1264, 0.8764, 0.2162], ["Si", 0.6264, 0.3764, 0.2162], ["Si", 0.6264, 0.8764, 0.2162], ["Si", 0.2486, 0.9986, 0.1737], ["Si", 0.2486, 0.4986, 0.1737], ["Si", 0.7486, 0.9986, 0.1737], ["Si", 0.7486, 0.4986, 0.1737], ["Ge", 0.0014, 0.2514, 0.1737], ["Ge", 0.0014, 0.7514, 0.1737], ["Ge", 0.5014, 0.2514, 0.1737], ["Ge", 0.5014, 0.7514, 0.1737], ["Ge", 0.1264, 0.1236, 0.1303], ["Ge", 0.3736, 0.3764, 0.1303], ["Ge", 0.1264, 0.6236, 0.1303], ["Ge", 0.3736, 0.8764, 0.1303], ["Ge", 0.6264, 0.1236, 0.1303], ["Ge", 0.8736, 0.3764, 0.1303], ["Ge", 0.6264, 0.6236, 0.1303], ["Ge", 0.8736, 0.8764, 0.1303], ["Ge", 0.0006, 0.0003, 0.0854], ["Ge", 0.2568, 0.2492, 0.0847], ["Ge", 0.0041, 0.496, 0.0836], ["Ge", 0.2595, 0.7467, 0.0855], ["Ge", 0.5, 0.9974, 0.0863], ["Ge", 0.7485, 0.2543, 0.0841], ["Ge", 0.4985, 0.4984, 0.0836], ["Ge", 0.7601, 0.7412, 0.0868], ["Ge", 0.378, 0.1187, 0.04], ["Ge", 0.3857, 0.6314, 0.0364], ["Ge", 0.8797, 0.1307, 0.0407], ["Ge", 0.8777, 0.6187, 0.0379], ["Si", 0.1454, 0.3843, 0.0415], ["Si", 0.138, 0.8784, 0.047], ["Si", 0.6162, 0.3702, 0.0404], ["Si", 0.6363, 0.8726, 0.0503], ["Si", 0.2316, 0.0101, 0.9992], ["Si", 0.2415, 0.5275, 0.994], ["Si", 0.7426, 0.9989, 0.0073], ["Si", 0.7208, 0.5119, 0.9994], ["Ge", 0.0388, 0.2393, 0.0003], ["Ge", 0.0375, 0.7404, 0.0022], ["Ge", 0.5289, 0.1999, 0.9837], ["Ge", 0.5461, 0.7513, 0.9965], ["O", 0.6579, 0.7676, 0.7833], ["P", 0.0291, 0.5056, 0.5889], ["P", 0.2672, 0.8612, 0.6963], ["O", 0.0793, 0.5533, 0.7377], ["Al", 0.622, 0.4791, 0.7019], ["O", 0.5134, 0.3929, 0.6763], ["O", 0.3612, 0.2928, 0.6291], ["Al", 0.1118, 0.2452, 0.9072], ["O", 0.557, 0.0576, 0.4819], ["O", 0.5878, 0.7461, 0.4855], ["O", 0.6478, 0.0247, 0.8983], ["Al", 0.8821, 0.3937, 0.8622], ["O", 0.8321, 0.1827, 0.6233], ["P", 0.4897, 0.4784, 0.832], ["O", 0.6556, 0.586, 0.4313], ["Al", 0.6318, 0.7258, 0.6191], ["Al", 0.959, 0.6385, 0.5071], ["O", 0.7762, 0.8046, 0.5941], ["O", 0.7509, 0.2342, 0.7724], ["Al", 0.3883, 0.3834, 0.5011], ["O", 0.601, 0.3034, 0.9437], ["O", 0.2606, 0.7859, 0.5587], ["P", 0.2243, 0.0869, 0.5353], ["O", 0.1799, 0.1128, 0.8961], ["O", 0.3158, 0.752, 0.6727], ["P", 0.7735, 0.3741, 0.7709], ["Al", 0.6789, 0.9284, 0.6896], ["O", 0.5429, 0.9737, 0.8176], ["O", 0.0806, 0.6256, 0.6032], ["Al", 0.6409, 0.9391, 0.7778], ["O", 0.6585, 0.6343, 0.717], ["P", 0.8731, 0.1112, 0.6608], ["O", 0.156, 0.0974, 0.7408], ["O", 0.1958, 0.8491, 0.8828], ["O", 0.6396, 0.0789, 0.9848], ["O", 0.3688, 0.1061, 0.7622], ["P", 0.1447, 0.4447, 0.7547], ["P", 0.7598, 0.9184, 0.5715], ["O", 0.8044, 0.9068, 0.977], ["O", 0.6025, 0.5543, 0.839], ["P", 0.4771, 0.8893, 0.8474], ["O", 0.0411, 0.5742, 0.4675], ["P", 0.4792, 0.2799, 0.6519], ["O", 0.8026, 0.2042, 0.9323], ["O", 0.1856, 0.6218, 0.8863], ["O", 0.2835, 0.108, 0.4931], ["Al", 0.0343, 0.1932, 0.7352], ["O", 0.8053, 0.6951, 0.8443], ["O", 0.8709, 0.9692, 0.5512], ["O", 0.8985, 0.9782, 0.8995], ["Al", 0.9884, 0.9219, 0.5189], ["P", 0.2407, 0.1024, 0.7785], ["O", 0.7398, 0.6061, 0.6225], ["O", 0.6961, 0.0118, 0.5974], ["O", 0.9504, 0.9397, 0.4679], ["O", 0.4214, 0.869, 0.6076], ["O", 0.6468, 0.1781, 0.5425], ["O", 0.1107, 0.0144, 0.531], ["O", 0.5665, 0.7974, 0.8636], ["Al", 0.2636, 0.332, 0.5863], ["O", 0.2143, 0.3574, 0.8826], ["O", 0.45, 0.8552, 0.5293], ["O", 0.843, 0.6531, 0.7597], ["P", 0.8265, 0.1363, 0.7978], ["O", 0.9287, 0.5377, 0.8787], ["O", 0.0371, 0.2957, 0.95], ["O", 0.6594, 0.4212, 0.7521], ["O", 0.8784, 0.4061, 0.7421], ["P", 0.1441, 0.7354, 0.8659], ["Al", 0.1468, 0.3217, 0.8351], ["O", 0.4737, 0.1777, 0.6836], ["O", 0.5757, 0.9802, 0.7297], ["O", 0.6393, 0.6203, 0.9812], ["O", 0.3474, 0.4029, 0.5508], ["O", 0.1182, 0.4057, 0.5931], ["Al", 0.2529, 0.8396, 0.7952], ["O", 0.2804, 0.4593, 0.7459], ["Al", 0.5357, 0.9916, 0.9319], ["O", 0.9001, 0.5995, 0.6788], ["O", 0.3787, 0.8927, 0.4471], ["O", 0.1348, 0.1141, 0.9916], ["O", 0.2727, 0.9468, 0.9576], ["O", 0.9535, 0.9974, 0.6497], ["O", 0.1244, 0.4412, 0.8014], ["P", 0.3856, 0.624, 0.666], ["O", 0.0902, 0.1499, 0.4466], ["O", 0.2459, 0.8296, 0.7411], ["O", 0.4592, 0.5047, 0.4791], ["O", 0.9519, 0.156, 0.7807], ["O", 0.7665, 0.0566, 0.6827], ["O", 0.8133, 0.1568, 0.8435], ["O", 0.3175, 0.006, 0.5591], ["Al", 0.6878, 0.1664, 0.5954], ["O", 0.7135, 0.2134, 0.4724], ["O", 0.9188, 0.4669, 0.6186], ["O", 0.5812, 0.7076, 0.5652], ["O", 0.81, 0.4135, 0.8136], ["Al", 0.895, 0.8677, 0.9356], ["O", 0.2698, 0.3406, 0.4676], ["O", 0.1611, 0.7342, 0.8186], ["O", 0.7836, 0.4158, 0.9653], ["O", 0.8787, 0.3822, 0.4484], ["P", 0.0923, 0.9722, 0.6399], ["O", 0.3931, 0.5247, 0.8617], ["O", 0.1395, 0.8909, 0.6786], ["O", 0.2967, 0.541, 0.6504], ["O", 0.4283, 0.5949, 0.7139], ["O", 0.7497, 0.4386, 0.6706], ["Al", 0.7876, 0.0808, 0.8944], ["O", 0.7507, 0.3789, 0.891], ["O", 0.9724, 0.5249, 0.5467], ["P", 0.3613, 0.874, 0.5678], ["P", 0.8235, 0.5314, 0.6472], ["Al", 0.2774, 0.4949, 0.8973], ["Al", 0.4436, 0.0636, 0.7171], ["O", 0.9478, 0.1855, 0.6904], ["Al", 0.9267, 0.5528, 0.7293], ["P", 0.733, 0.3211, 0.9331], ["O", 0.2971, 0.4852, 0.9507], ["O", 0.1605, 0.0813, 0.6353], ["P", 0.7321, 0.7167, 0.7439], ["O", 0.0258, 0.7689, 0.5315], ["O", 0.4153, 0.9546, 0.884], ["P", 0.3532, 0.5856, 0.7579], ["O", 0.4479, 0.1167, 0.9471], ["O", 0.106, 0.3316, 0.7333], ["O", 0.5811, 0.2481, 0.6217], ["O", 0.0284, 0.8208, 0.9568], ["O", 0.213, 0.2127, 0.8044], ["O", 0.3496, 0.9647, 0.6906], ["O", 0.6225, 0.8384, 0.6546], ["P", 0.5752, 0.7915, 0.5292], ["O", 0.3883, 0.8193, 0.8205], ["O", 0.7639, 0.836, 0.7242], ["O", 0.2217, 0.9905, 0.8047], ["O", 0.5288, 0.8478, 0.955], ["O", 0.7746, 0.0174, 0.7842], ["O", 0.5031, 0.6399, 0.6444], ["O", 0.0098, 0.2984, 0.8625], ["O", 0.0047, 0.745, 0.87], ["O", 0.505, 0.3499, 0.8286], ["O", 0.0816, 0.8805, 0.6059], ["P", 0.8907, 0.6674, 0.8797], ["Al", 0.6537, 0.6971, 0.8365], ["P", 0.6012, 0.1816, 0.4979], ["O", 0.5018, 0.2702, 0.4923], ["Al", 0.1163, 0.7562, 0.5762], ["O", 0.2104, 0.1982, 0.5605], ["O", 0.8217, 0.693, 0.4908], ["O", 0.456, 0.5327, 0.7854], ["Al", 0.2539, 0.9823, 0.9055], ["O", 0.6703, 0.8944, 0.5332], ["O", 0.1346, 0.6209, 0.9867], ["O", 0.8417, 0.7176, 0.9194]]}, "structure_after_r2scan": {"lattice_angstrom": [[11.229, 0.0, 0.0], [0.0, 11.229, 0.0], [0.0, 0.0, 32.321]], "sites_fractional": [["Ge", 0.0132, 0.0163, 0.4279], ["Ge", 0.2427, 0.1862, 0.4518], ["Ge", 0.9835, 0.484, 0.4299], ["Ge", 0.2669, 0.7781, 0.4422], ["Ge", 0.4933, 0.9885, 0.432], ["Ge", 0.7689, 0.2836, 0.4285], ["Ge", 0.5079, 0.5182, 0.4306], ["Ge", 0.7194, 0.7174, 0.448], ["Ge", 0.3681, 0.1264, 0.3915], ["Ge", 0.3664, 0.6368, 0.392], ["Ge", 0.8697, 0.1279, 0.3888], ["Ge", 0.8688, 0.6286, 0.3886], ["Si", 0.1257, 0.3807, 0.3881], ["Si", 0.1339, 0.8768, 0.3905], ["Si", 0.6195, 0.3818, 0.3884], ["Si", 0.6384, 0.8693, 0.3944], ["Si", 0.2494, 0.9987, 0.3474], ["Si", 0.2512, 0.5037, 0.3485], ["Si", 0.7486, 0.9974, 0.3484], ["Si", 0.7483, 0.5002, 0.3466], ["Ge", 0.0029, 0.2531, 0.3473], ["Ge", 0.0041, 0.7534, 0.3484], ["Ge", 0.4997, 0.2513, 0.348], ["Ge", 0.5039, 0.7536, 0.3493], ["Ge", 0.1264, 0.1236, 0.304], ["Ge", 0.3736, 0.3764, 0.304], ["Ge", 0.1264, 0.6236, 0.304], ["Ge", 0.3736, 0.8764, 0.304], ["Ge", 0.6264, 0.1236, 0.304], ["Ge", 0.8736, 0.3764, 0.304], ["Ge", 0.6264, 0.6236, 0.304], ["Ge", 0.8736, 0.8764, 0.304], ["Ge", 0.0014, 0.9986, 0.2596], ["Ge", 0.2486, 0.2514, 0.2596], ["Ge", 0.0014, 0.4986, 0.2596], ["Ge", 0.2486, 0.7514, 0.2596], ["Ge", 0.5014, 0.9986, 0.2596], ["Ge", 0.7486, 0.2514, 0.2596], ["Ge", 0.5014, 0.4986, 0.2596], ["Ge", 0.7486, 0.7514, 0.2596], ["Ge", 0.3736, 0.1236, 0.2162], ["Ge", 0.3736, 0.6236, 0.2162], ["Ge", 0.8736, 0.1236, 0.2162], ["Ge", 0.8736, 0.6236, 0.2162], ["Si", 0.1264, 0.3764, 0.2162], ["Si", 0.1264, 0.8764, 0.2162], ["Si", 0.6264, 0.3764, 0.2162], ["Si", 0.6264, 0.8764, 0.2162], ["Si", 0.2486, 0.9986, 0.1737], ["Si", 0.2486, 0.4986, 0.1737], ["Si", 0.7486, 0.9986, 0.1737], ["Si", 0.7486, 0.4986, 0.1737], ["Ge", 0.0014, 0.2514, 0.1737], ["Ge", 0.0014, 0.7514, 0.1737], ["Ge", 0.5014, 0.2514, 0.1737], ["Ge", 0.5014, 0.7514, 0.1737], ["Ge", 0.1264, 0.1236, 0.1303], ["Ge", 0.3736, 0.3764, 0.1303], ["Ge", 0.1264, 0.6236, 0.1303], ["Ge", 0.3736, 0.8764, 0.1303], ["Ge", 0.6264, 0.1236, 0.1303], ["Ge", 0.8736, 0.3764, 0.1303], ["Ge", 0.6264, 0.6236, 0.1303], ["Ge", 0.8736, 0.8764, 0.1303], ["Ge", 0.9998, 0.0002, 0.0858], ["Ge", 0.2556, 0.2491, 0.0848], ["Ge", 0.0036, 0.4958, 0.0839], ["Ge", 0.2572, 0.7471, 0.0853], ["Ge", 0.5, 0.9963, 0.0872], ["Ge", 0.7484, 0.2523, 0.0851], ["Ge", 0.4956, 0.499, 0.0841], ["Ge", 0.7608, 0.7387, 0.0875], ["Ge", 0.369, 0.1088, 0.0411], ["Ge", 0.3787, 0.6267, 0.036], ["Ge", 0.8747, 0.1273, 0.041], ["Ge", 0.8733, 0.6144, 0.0378], ["Si", 0.1406, 0.3806, 0.0414], ["Si", 0.1311, 0.8746, 0.0465], ["Si", 0.6147, 0.3682, 0.0432], ["Si", 0.6331, 0.8674, 0.0521], ["Si", 0.2221, 0.0051, 0.9984], ["Si", 0.2318, 0.5227, 0.994], ["Si", 0.7378, 0.9933, 0.0094], ["Si", 0.7147, 0.5071, 0.0008], ["Ge", 0.0316, 0.2361, 0.0017], ["Ge", 0.0292, 0.7372, 0.0023], ["Ge", 0.5176, 0.1966, 0.9879], ["Ge", 0.5396, 0.7457, 0.9999], ["O", 0.626, 0.7496, 0.7854], ["P", 0.008, 0.501, 0.5892], ["P", 0.2394, 0.8495, 0.6954], ["O", 0.0516, 0.5433, 0.7371], ["Al", 0.6014, 0.4673, 0.702], ["O", 0.4927, 0.3824, 0.6769], ["O", 0.3387, 0.2871, 0.63], ["Al", 0.0881, 0.2352, 0.9072], ["O", 0.5603, 0.0568, 0.4793], ["O", 0.5718, 0.7448, 0.4831], ["O", 0.6308, 0.0139, 0.9007], ["Al", 0.8568, 0.3869, 0.8627], ["O", 0.8064, 0.1718, 0.6248], ["P", 0.4584, 0.4682, 0.8303], ["O", 0.6551, 0.58, 0.4349], ["Al", 0.6058, 0.7151, 0.6168], ["Al", 0.9448, 0.6386, 0.508], ["O", 0.7518, 0.7921, 0.5928], ["O", 0.7254, 0.2262, 0.7731], ["Al", 0.38, 0.3788, 0.5022], ["O", 0.5871, 0.3, 0.9476], ["O", 0.2477, 0.7778, 0.5692], ["P", 0.2122, 0.0768, 0.5396], ["O", 0.155, 0.103, 0.8957], ["O", 0.2866, 0.7442, 0.6693], ["P", 0.7485, 0.3656, 0.7716], ["Al", 0.6484, 0.9169, 0.6899], ["O", 0.5299, 0.9641, 0.8175], ["O", 0.0586, 0.6197, 0.6049], ["Al", 0.6202, 0.9256, 0.7758], ["O", 0.6312, 0.6229, 0.718], ["P", 0.8422, 0.1001, 0.6627], ["O", 0.1246, 0.0856, 0.7402], ["O", 0.1696, 0.8376, 0.883], ["O", 0.6296, 0.0691, 0.9864], ["O", 0.3364, 0.0897, 0.7628], ["P", 0.1182, 0.4342, 0.7533], ["P", 0.7369, 0.9077, 0.5711], ["O", 0.7971, 0.9022, 0.9783], ["O", 0.5698, 0.5443, 0.8393], ["P", 0.4509, 0.8851, 0.8452], ["O", 0.0326, 0.5734, 0.4704], ["P", 0.4551, 0.2694, 0.6529], ["O", 0.7853, 0.199, 0.9326], ["O", 0.1549, 0.6111, 0.8868], ["O", 0.2764, 0.0927, 0.4982], ["Al", 0.006, 0.1848, 0.7357], ["O", 0.7719, 0.6867, 0.8471], ["O", 0.8486, 0.9577, 0.5509], ["O", 0.8816, 0.9733, 0.9001], ["Al", 0.9738, 0.9177, 0.5205], ["P", 0.2076, 0.088, 0.7784], ["O", 0.7132, 0.5923, 0.6209], ["O", 0.6763, 0.9995, 0.5988], ["O", 0.9472, 0.9406, 0.4692], ["O", 0.4314, 0.8608, 0.6065], ["O", 0.6342, 0.1676, 0.5436], ["O", 0.0971, 0.0072, 0.5356], ["O", 0.531, 0.7888, 0.8646], ["Al", 0.246, 0.3298, 0.5864], ["O", 0.1881, 0.3475, 0.8819], ["O", 0.4246, 0.8406, 0.5288], ["O", 0.8162, 0.6453, 0.7599], ["P", 0.8007, 0.1277, 0.7982], ["O", 0.9027, 0.531, 0.879], ["O", 0.0207, 0.2887, 0.9509], ["O", 0.6348, 0.4119, 0.7525], ["O", 0.853, 0.3983, 0.7428], ["P", 0.119, 0.725, 0.8653], ["Al", 0.1193, 0.3103, 0.8348], ["O", 0.443, 0.1702, 0.6854], ["O", 0.5443, 0.9699, 0.7294], ["O", 0.6315, 0.6148, 0.9833], ["O", 0.3333, 0.3985, 0.5516], ["O", 0.0977, 0.4012, 0.592], ["Al", 0.2284, 0.8281, 0.794], ["O", 0.2533, 0.4494, 0.7436], ["Al", 0.538, 0.9906, 0.9413], ["O", 0.8712, 0.5946, 0.6785], ["O", 0.3785, 0.8946, 0.4483], ["O", 0.1295, 0.1131, 0.9922], ["O", 0.258, 0.9424, 0.9561], ["O", 0.9221, 0.9848, 0.6531], ["O", 0.1003, 0.4282, 0.8001], ["P", 0.3573, 0.6142, 0.6647], ["O", 0.0924, 0.1452, 0.447], ["O", 0.2231, 0.8129, 0.7398], ["O", 0.4521, 0.4982, 0.4797], ["O", 0.9265, 0.1506, 0.7818], ["O", 0.7335, 0.0468, 0.6836], ["O", 0.7866, 0.1471, 0.8438], ["O", 0.3027, 0.9957, 0.5653], ["Al", 0.6649, 0.1539, 0.5963], ["O", 0.7078, 0.2255, 0.4764], ["O", 0.8985, 0.4601, 0.6191], ["O", 0.5621, 0.6934, 0.562], ["O", 0.784, 0.4056, 0.8142], ["Al", 0.8831, 0.8623, 0.936], ["O", 0.2631, 0.3284, 0.4697], ["O", 0.1423, 0.7209, 0.8184], ["O", 0.7731, 0.4118, 0.9653], ["O", 0.8769, 0.3802, 0.4501], ["P", 0.0602, 0.9629, 0.6419], ["O", 0.3579, 0.5158, 0.8581], ["O", 0.1097, 0.8791, 0.6796], ["O", 0.268, 0.5293, 0.6506], ["O", 0.3985, 0.5907, 0.7127], ["O", 0.7285, 0.429, 0.6706], ["Al", 0.7685, 0.0734, 0.8952], ["O", 0.7263, 0.3725, 0.8919], ["O", 0.9496, 0.5237, 0.5476], ["P", 0.3521, 0.8645, 0.5707], ["P", 0.7991, 0.5232, 0.6465], ["Al", 0.25, 0.4857, 0.8967], ["Al", 0.4129, 0.0529, 0.7176], ["O", 0.9141, 0.1747, 0.6927], ["Al", 0.8991, 0.5454, 0.7289], ["P", 0.7168, 0.3164, 0.9346], ["O", 0.2805, 0.4791, 0.9495], ["O", 0.1265, 0.0733, 0.6383], ["P", 0.7008, 0.7049, 0.7461], ["O", 0.0144, 0.7656, 0.5331], ["O", 0.3804, 0.953, 0.8777], ["P", 0.325, 0.575, 0.7567], ["O", 0.4381, 0.1106, 0.9512], ["O", 0.0793, 0.3215, 0.7317], ["O", 0.5566, 0.2315, 0.6236], ["O", 0.0173, 0.8133, 0.9559], ["O", 0.1813, 0.1984, 0.8042], ["O", 0.3205, 0.9543, 0.6898], ["O", 0.611, 0.8134, 0.657], ["P", 0.5539, 0.7817, 0.5271], ["O", 0.3697, 0.8167, 0.8146], ["O", 0.7258, 0.8315, 0.7297], ["O", 0.1848, 0.9755, 0.8037], ["O", 0.5155, 0.8433, 0.9587], ["O", 0.751, 0.0097, 0.7833], ["O", 0.4731, 0.6304, 0.6423], ["O", 0.9829, 0.2905, 0.8628], ["O", 0.9783, 0.7358, 0.8663], ["O", 0.4756, 0.3399, 0.8279], ["O", 0.0498, 0.8732, 0.6074], ["P", 0.8657, 0.6608, 0.88], ["Al", 0.62, 0.6874, 0.8389], ["P", 0.5949, 0.1796, 0.4984], ["O", 0.4898, 0.2619, 0.4944], ["Al", 0.0976, 0.751, 0.5789], ["O", 0.1983, 0.19, 0.5637], ["O", 0.8121, 0.7024, 0.4913], ["O", 0.4299, 0.5192, 0.7828], ["Al", 0.2332, 0.9734, 0.9037], ["O", 0.6432, 0.8889, 0.5342], ["O", 0.1265, 0.6179, 0.9875], ["O", 0.8269, 0.7128, 0.9207]]}, "definitions": "The barrier for holes is the channel's valence edge less the insulator's, and that for electrons is the insulator's conduction edge less the channel's. By our own rule, the glass's valence edge passes over one filled level for every 20 anions, which in oxides usually puts it 0.2 to 0.7 eV under the highest, and with nitrogen can put it further. Its conduction edge passes over up to as many empty levels that are spread over fewer than ten atoms.", "run_times": ["r²SCAN and HSE06 on the channel's crystal in our DFT code (8 atoms): 227 s on 16 vCPUs (AMD EPYC).", "melt, quench and vibrations of the glass with PET-MAD, 6 runs (114 atoms): 1,860 to 2,666 s each on 4 vCPUs (AMD EPYC, Intel Xeon).", "r²SCAN relaxation of the glass in our DFT code, 6 runs (114 atoms): 264 to 468 s each on 16 vCPUs (AMD EPYC, Intel Xeon).", "levels of the glass in our DFT code, once with HSE06 and twice with dielectric-dependent PBE0, 6 runs (114 atoms): 201 to 422 s each on 16 vCPUs (AMD EPYC).", "melt and quench of the insulator on the channel with PET-MAD, 10 runs (242 atoms): 917 to 1,650 s each on 16 vCPUs (AMD EPYC).", "r²SCAN relaxation of the stack in our DFT code, 10 runs (242 atoms): 209 to 518 s each on 16 vCPUs (AMD EPYC, Intel Xeon)."]}